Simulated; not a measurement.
{"material": "amorphous SiO₂/largely crystalline HfO₂ with an oxide layer of 75% Na and 25% Tb", "family": "dipole layers between amorphous silica and largely crystalline hafnia", "design": {"dopant": "Na", "codopant": "Tb", "share": 25}, "added_cations_1e14_per_cm2": {"Na": 5.44, "Tb": 1.81}, "method": "Learned potentials made this structure. NEP89 quenched the two films, and PET-MAD relaxed them, and then, with every mass set to 25 u, melted the middle of the stack at 5000 K, held it at 3200 K for 4.5 ps, cooled it to 1400 K in 9 ps and then to 100 K, and relaxed it. r²SCAN in our DFT code at 500 eV (PAW, Γ point, dipole correction) then relaxed it for up to 12 steps, towards 0.12 eV/Å. Atoms tagged 0 stayed where the potentials put them, and those tagged 2 moved as one body. The undoped stacks' and crystalline oxides' values were calculated beforehand in our DFT code, with the same PAW files. A threshold shift is the vacuum step of a blank, which is the same stack with a layer of HfO₂, less this stack's. The learned potential is poor for open 4f shells, so it melted Y in place of Tb, and only the DFT relaxation tells the two apart. There Tb is trivalent, with its 4f electrons held in the core, so their levels are left out of the gap.", "check_against_measurements": "This method missed its check: for six elements, differences between mean shifts were 0.32 V off, where 0.25 was allowed and predicting no change gives 0.44. That supports a large change's direction, and not its size. The other quantities are unchecked. No measured shift was compared for Na. No measured shift was compared for Tb.", "limits": "There is no silicon channel, gate metal or fixed charge, and the layer was put at the interface by hand. The potentials have no explicit long-range electrostatics. PET-MAD's energies favour large dipoles more than r²SCAN's do, so it probably exaggerates differences between layers. The slab's free faces can set its gap. The melt's height is fixed by an assumed volume for each oxide, which the added thickness mostly repeats.", "note": "This is one small glass. Its step scatters from glass to glass by 0.6 to 1.2 V, depending on the layer, so only the mean of many is a prediction. A state's shares are as our DFT code divides it among the atoms, and another division would give other shares.", "caution": "Some of these results are doubtful; see the notes after them.", "zero_of_the_shifts": "The blank only adds HfO₂ to HfO₂, which should shift nothing, yet its vacuum step lies 0.26 ± 0.05 V from that of the stack with no layer, for an unknown cause. So the zero of these shifts is unsure by about that much, and those from the blank were mostly more negative than the measured ones.", "threshold_shift_of_all_cells_V": {"mean": -1.317, "standard_error": 0.083, "cells": 126, "mean_from_the_stack_with_no_layer": -1.059}, "r2SCAN": {"vacuum_step_hafnia_less_silica_eV": -0.469, "slab_gap_eV": 3.915, "highest_filled_state_shares": {"O": 0.95, "Si": 0.0, "Hf": 0.04, "Na": 0.0, "Tb": 0.01}, "lowest_empty_state_shares": {"O": 0.49, "Si": 0.04, "Hf": 0.33, "Na": 0.13, "Tb": 0.01}, "threshold_shift_V": -0.913, "largest_force_left_eV_per_angstrom": 0.105, "dopants": {"Na": {"effective_coordination_number": 3.63, "oxygen_bond_angstrom": 2.376, "share_of_its_oxygens_on_Si": 0.76, "share_of_its_oxygens_on_Hf": 0.38}, "Tb": {"effective_coordination_number": 6.52, "oxygen_bond_angstrom": 2.331, "share_of_its_oxygens_on_Si": 0.33, "share_of_its_oxygens_on_Hf": 0.83}}, "Si_O_Si_bridges": 43, "oxygens_on_one_Si": 10, "O_O_bonds": 0}, "structure_from_the_learned_potentials": {"cell_angstrom": [10.5, 10.5, 28.0], "elements": "O O O O O O O O Si O Si O O O Si O Si O O Si O Si O O Si Si Si O O O Si O O O Si O Si O O O Si O O O O O O O O Si Si Si Si O Si O O O O Si O O Si O Si O Si O O O Si Si Hf O O Hf Hf O O O O Hf O O O O O Hf O Hf O O O O Hf O O Hf O Hf O Hf O O O O O O Hf O O O O Hf Hf Hf O Hf O O Hf O O O Hf O Hf O O O Hf Hf O O Hf O Hf O O O Hf O Hf O Na O Tb O O Na Tb Na O Na O Na O Na", "tags": "00101010110110110010100000011110010101010110100010100010111100111010101121212222121221211112112121121212221122221211212211212212212211211112121111111111111111", "positions_angstrom": [[5.346, 7.885, 5.472], [6.791, 5.822, 5.873], [9.608, 0.431, 12.603], [0.037, 2.566, 6.688], [6.252, 5.525, 12.362], [3.437, 4.273, 8.107], [8.89, 5.348, 12.198], [1.665, 0.792, 5.72], [3.536, 8.957, 14.296], [6.713, 1.838, 10.091], [1.586, 2.216, 6.482], [7.4, 4.773, 10.047], [0.533, 9.394, 10.9], [2.336, 8.826, 7.218], [7.769, 0.747, 9.503], [2.156, 3.502, 10.214], [7.77, 0.373, 6.321], [4.191, 5.452, 5.848], [7.455, 3.245, 12.454], [1.474, 7.513, 7.695], [4.621, 0.85, 11.582], [8.383, 5.905, 6.142], [7.542, 0.557, 7.916], [5.347, 9.317, 7.668], [9.937, 8.491, 5.932], [5.214, 8.133, 8.783], [2.143, 9.734, 5.857], [0.552, 3.913, 12.092], [4.782, 8.312, 13.375], [4.041, 8.336, 9.799], [10.272, 0.388, 11.178], [5.153, 6.782, 7.868], [8.458, 3.424, 8.008], [2.702, 2.398, 12.722], [2.932, 2.97, 8.922], [3.202, 10.463, 13.654], [5.375, 6.476, 6.271], [7.392, 9.981, 10.432], [8.534, 5.994, 7.767], [2.247, 8.052, 14.264], [9.028, 3.075, 6.51], [4.958, 3.413, 11.489], [9.923, 4.896, 9.788], [8.937, 9.77, 6.022], [0.516, 6.638, 11.542], [9.098, 7.178, 5.396], [3.725, 9.862, 5.416], [1.899, 6.135, 6.915], [9.343, 0.932, 9.907], [8.52, 4.809, 8.878], [7.582, 8.406, 10.712], [2.922, 4.879, 6.676], [5.168, 9.394, 6.04], [10.449, 7.977, 7.387], [6.397, 8.568, 13.714], [0.84, 8.941, 5.153], [6.56, 7.723, 9.685], [1.085, 1.362, 11.043], [6.575, 10.047, 14.289], [1.635, 2.786, 11.57], [6.382, 10.398, 5.607], [2.355, 1.893, 7.868], [0.214, 7.851, 10.455], [4.204, 2.064, 9.368], [5.201, 2.102, 10.635], [8.192, 1.866, 5.813], [3.892, 1.266, 13.014], [2.261, 3.598, 5.884], [1.292, 7.422, 9.306], [8.988, 4.465, 5.658], [10.272, 5.189, 11.361], [7.452, 4.679, 11.693], [3.896, 2.449, 22.422], [7.121, 0.729, 19.21], [2.608, 4.202, 22.792], [2.817, 5.908, 18.567], [1.231, 4.201, 21.322], [0.109, 9.452, 21.025], [7.889, 5.944, 20.831], [7.883, 9.446, 20.831], [9.564, 7.267, 15.795], [3.893, 9.449, 22.422], [1.498, 4.152, 19.078], [5.362, 5.95, 21.024], [5.047, 7.699, 22.843], [9.141, 4.442, 18.558], [2.635, 9.45, 20.839], [0.134, 7.816, 17.385], [1.203, 5.933, 17.193], [0.154, 4.042, 17.361], [3.875, 0.551, 18.402], [7.853, 7.698, 22.783], [6.635, 7.675, 19.158], [6.552, 9.556, 17.187], [1.23, 7.702, 21.324], [9.139, 7.492, 18.651], [2.602, 0.7, 22.793], [2.809, 9.398, 18.739], [1.41, 7.701, 19.161], [3.899, 5.949, 22.42], [4.017, 2.464, 16.649], [6.482, 4.201, 21.317], [3.911, 7.792, 18.584], [10.294, 7.702, 22.847], [5.049, 4.2, 22.844], [2.605, 7.702, 22.795], [1.353, 0.692, 19.202], [6.964, 5.933, 16.999], [9.142, 9.449, 22.414], [2.639, 5.953, 20.838], [0.111, 2.452, 21.026], [5.358, 9.452, 21.027], [4.019, 4.165, 18.557], [9.144, 2.45, 22.415], [7.802, 9.362, 18.67], [3.003, 2.441, 18.446], [5.045, 0.701, 22.846], [8.112, 5.867, 15.362], [7.852, 0.702, 22.78], [10.292, 0.7, 22.844], [5.533, 3.902, 13.446], [1.48, 9.451, 17.123], [7.855, 4.203, 22.792], [4.187, 4.472, 14.735], [6.475, 0.701, 21.314], [7.885, 2.458, 20.831], [0.371, 0.695, 17.545], [0.114, 5.952, 21.031], [10.296, 4.199, 22.846], [9.467, 9.758, 17.59], [1.228, 0.701, 21.322], [9.143, 5.948, 22.417], [6.546, 2.544, 17.047], [9.08, 7.858, 10.313], [6.478, 7.701, 21.314], [4.043, 5.943, 16.871], [7.837, 5.942, 18.826], [9.629, 4.477, 15.672], [4.202, 9.232, 15.776], [2.637, 2.447, 20.84], [5.08, 4.147, 16.558], [5.359, 2.452, 21.026], [7.723, 2.593, 18.612], [9.456, 2.109, 17.663], [0.205, 8.861, 13.755], [6.825, 7.395, 14.772], [5.424, 7.695, 16.927], [7.23, 8.26, 12.291], [6.676, 4.251, 19.24], [4.679, 6.954, 11.472], [5.432, 0.68, 16.146], [9.316, 2.993, 13.811], [5.041, 1.887, 13.968], [2.492, 5.982, 15.078], [6.773, 4.317, 14.995], [7.347, 0.856, 12.644], [1.428, 2.403, 17.033], [2.953, 10.187, 10.04]]}, "structure_after_r2SCAN": {"cell_angstrom": [10.5, 10.5, 28.0], "elements": "O O O O O O O O Si O Si O O O Si O Si O O Si O Si O O Si Si Si O O O Si O O O Si O Si O O O Si O O O O O O O O Si Si Si Si O Si O O O O Si O O Si O Si O Si O O O Si Si Hf O O Hf Hf O O O O Hf O O O O O Hf O Hf O O O O Hf O O Hf O Hf O Hf O O O O O O Hf O O O O Hf Hf Hf O Hf O O Hf O O O Hf O Hf O O O Hf Hf O O Hf O Hf O O O Hf O Hf O Na O Tb O O Na Tb Na O Na O Na O Na", "tags": "00101010110110110010100000011110010101010110100010100010111100111010101121212222121221211112112121121212221122221211212211212212212211211112121111111111111111", "positions_angstrom": [[5.346, 7.885, 5.472], [6.791, 5.822, 5.873], [9.588, 0.401, 12.586], [0.037, 2.566, 6.688], [6.24, 5.56, 12.291], [3.437, 4.273, 8.107], [8.864, 5.385, 12.187], [1.665, 0.792, 5.72], [3.502, 8.969, 14.179], [6.718, 1.849, 10.056], [1.586, 2.216, 6.482], [7.376, 4.82, 10.002], [0.531, 9.406, 10.858], [2.336, 8.826, 7.218], [7.78, 0.76, 9.493], [2.141, 3.5, 10.201], [7.77, 0.373, 6.321], [4.191, 5.452, 5.848], [7.457, 3.253, 12.333], [1.474, 7.513, 7.695], [4.615, 0.879, 11.528], [8.383, 5.905, 6.142], [7.542, 0.557, 7.916], [5.347, 9.317, 7.668], [9.937, 8.491, 5.932], [5.214, 8.133, 8.783], [2.143, 9.734, 5.857], [0.534, 3.93, 12.081], [4.746, 8.353, 13.233], [4.035, 8.331, 9.789], [10.271, 0.389, 11.171], [5.153, 6.782, 7.868], [8.458, 3.424, 8.008], [2.711, 2.44, 12.693], [2.932, 2.97, 8.922], [3.182, 10.499, 13.584], [5.375, 6.476, 6.271], [7.402, 9.994, 10.41], [8.534, 5.994, 7.767], [2.216, 8.066, 14.097], [9.028, 3.075, 6.51], [4.946, 3.453, 11.394], [9.912, 4.89, 9.794], [8.937, 9.77, 6.022], [0.503, 6.65, 11.533], [9.098, 7.178, 5.396], [3.725, 9.862, 5.416], [1.899, 6.135, 6.915], [9.353, 0.946, 9.895], [8.52, 4.809, 8.878], [7.591, 8.417, 10.67], [2.922, 4.879, 6.676], [5.168, 9.394, 6.04], [10.449, 7.977, 7.387], [6.353, 8.603, 13.604], [0.84, 8.941, 5.153], [6.578, 7.744, 9.635], [1.076, 1.371, 11.061], [6.518, 10.086, 14.154], [1.619, 2.803, 11.565], [6.382, 10.398, 5.607], [2.355, 1.893, 7.868], [0.213, 7.858, 10.438], [4.213, 2.063, 9.317], [5.204, 2.122, 10.583], [8.192, 1.866, 5.813], [3.889, 1.293, 12.959], [2.261, 3.598, 5.884], [1.294, 7.411, 9.302], [8.988, 4.465, 5.658], [10.254, 5.205, 11.363], [7.436, 4.707, 11.636], [3.911, 2.485, 22.16], [7.157, 0.763, 18.954], [2.622, 4.238, 22.53], [2.812, 5.958, 18.349], [1.245, 4.237, 21.06], [0.123, 9.487, 20.764], [7.903, 5.98, 20.57], [7.897, 9.482, 20.569], [9.6, 7.334, 15.478], [3.907, 9.485, 22.161], [1.503, 4.175, 18.834], [5.376, 5.986, 20.762], [5.062, 7.735, 22.581], [9.181, 4.439, 18.361], [2.649, 9.485, 20.578], [0.159, 7.859, 17.103], [1.205, 5.968, 16.958], [0.166, 4.065, 17.126], [3.897, 0.581, 18.164], [7.867, 7.734, 22.522], [6.673, 7.695, 18.901], [6.593, 9.59, 16.974], [1.244, 7.738, 21.062], [9.168, 7.51, 18.346], [2.616, 0.735, 22.532], [2.816, 9.431, 18.473], [1.408, 7.756, 18.891], [3.913, 5.985, 22.158], [4.018, 2.525, 16.481], [6.496, 4.236, 21.055], [3.919, 7.828, 18.416], [10.308, 7.738, 22.585], [5.063, 4.236, 22.583], [2.619, 7.738, 22.533], [1.355, 0.735, 18.924], [7.026, 5.955, 16.768], [9.156, 9.485, 22.153], [2.653, 5.989, 20.577], [0.125, 2.487, 20.764], [5.372, 9.487, 20.765], [4.016, 4.195, 18.393], [9.158, 2.486, 22.154], [7.849, 9.394, 18.424], [2.984, 2.484, 18.254], [5.059, 0.736, 22.585], [8.127, 5.914, 15.11], [7.866, 0.738, 22.518], [10.306, 0.736, 22.582], [5.52, 3.92, 13.361], [1.501, 9.489, 16.836], [7.869, 4.238, 22.531], [4.194, 4.518, 14.62], [6.489, 0.737, 21.053], [7.9, 2.494, 20.57], [0.41, 0.73, 17.237], [0.128, 5.988, 20.769], [10.31, 4.234, 22.584], [9.511, 9.795, 17.354], [1.242, 0.737, 21.06], [9.157, 5.984, 22.156], [6.561, 2.567, 16.831], [9.086, 7.861, 10.275], [6.492, 7.737, 21.052], [4.056, 5.972, 16.711], [7.898, 5.957, 18.582], [9.634, 4.541, 15.462], [4.168, 9.207, 15.659], [2.651, 2.483, 20.578], [5.105, 4.169, 16.455], [5.373, 2.487, 20.764], [7.767, 2.62, 18.368], [9.478, 2.139, 17.37], [0.089, 8.751, 13.713], [6.764, 7.433, 14.656], [5.472, 7.7, 16.784], [7.247, 8.258, 12.236], [6.689, 4.284, 18.963], [4.6, 6.922, 11.44], [5.392, 0.704, 16.027], [9.229, 2.989, 13.78], [5.051, 1.918, 13.886], [2.5, 5.992, 14.909], [6.812, 4.334, 14.824], [7.329, 0.881, 12.569], [1.45, 2.452, 16.777], [2.953, 10.171, 10.112]]}, "notes_on_the_results": {"known_limit": "Where our DFT code holds a lanthanide's 4f shell in the core, it uses pslibrary's PAW files with an added f projector. That projector was set by agreement with VASP, so a repeat in VASP isn't wholly independent. "}, "run_times": ["melt and quench of 2 cells with the learned potential PET-MAD, 64 runs (158 atoms): 2,491 to 6,196 s each on 4 vCPUs (AMD EPYC, Intel Xeon).", "r²SCAN relaxation in our DFT code, 127 runs (158 atoms): 100 to 1,220 s each on 16 vCPUs (AMD EPYC, Intel Xeon).", "HSE06 single point in our DFT code, 4 runs (158 atoms): 748 to 918 s each on 16 vCPUs (Intel Xeon)."]}